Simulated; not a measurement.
{"formula": "LiSi2N3", "space_group": "Cmc2_1", "property": "infrared spectrum", "method": {"name": "r²SCAN, from the harmonic vibrations at Γ and the Born charges", "program": "dft", "known_error": "In our tests of r²SCAN on 200 measured infrared and Raman lines of 41 crystals, half of the frequencies were within 1.6% and nine in ten within 7%, soft ones worst, but no intensity was compared with a measurement."}, "notes": ["By symmetry, the optical modes are 8A2, seen in Raman spectra alone; and 9A1 + 7B1 + 9B2, seen in both Raman and infrared spectra.", "Only a few kinds of bond are examined in naming a mode's motion, so it may also stretch others.", "The lines are at their harmonic, transverse frequencies. Stability away from Γ wasn't calculated. Intensities are areas, averaged over directions and for a mole of the formula as it's written. A relative one has the largest as 100, and is null where symmetry forbids the line. Brackets give the direction of the field that is absorbed. Only the main shares of the kinetic energy are given.", "The remaining notes are on the crystal's structure and ground state.", "The gap in r²SCAN is typically 20 to 30% too narrow, by our tests."], "caution": "Some of these results are doubtful; see the notes after them.", "values": {"infrared_active_lines": 25, "strongest_line_cm-1": 813, "its_intensity_km_per_mol": 1467, "total_intensity_km_per_mol": 6853, "highest_polar_longitudinal_frequency_cm-1": 1224, "lines": [{"frequency_cm-1": 269, "symmetry": "A1 (∥ c)", "relative_intensity": 1, "raman_active": true, "kinetic_energy": "Si 48%, N 45%"}, {"frequency_cm-1": 291, "symmetry": "A2", "relative_intensity": null, "raman_active": true, "kinetic_energy": "Si 52%, N 35%"}, {"frequency_cm-1": 317, "symmetry": "A1 (∥ c)", "relative_intensity": 11, "raman_active": true, "kinetic_energy": "Li 92%"}, {"frequency_cm-1": 323, "symmetry": "B2 (∥ b)", "relative_intensity": 0, "raman_active": true, "kinetic_energy": "N 69%, Li 29%"}, {"frequency_cm-1": 355, "symmetry": "A1 (∥ c)", "relative_intensity": 0, "raman_active": true, "kinetic_energy": "N 88%"}, {"frequency_cm-1": 371, "symmetry": "B2 (∥ b)", "relative_intensity": 0, "raman_active": true, "kinetic_energy": "Li 79%"}, {"frequency_cm-1": 380, "symmetry": "A2", "relative_intensity": null, "raman_active": true, "kinetic_energy": "Li 85%"}, {"frequency_cm-1": 389, "symmetry": "B1 (∥ a)", "relative_intensity": 15, "raman_active": true, "kinetic_energy": "Li 90%"}, {"frequency_cm-1": 402, "symmetry": "B2 (∥ b)", "relative_intensity": 1, "raman_active": true, "kinetic_energy": "Li 47%, N 31%, Si 22%"}, {"frequency_cm-1": 433, "symmetry": "B1 (∥ a)", "relative_intensity": 0, "raman_active": true, "kinetic_energy": "Si 81%, N 19%"}, {"frequency_cm-1": 436, "symmetry": "A2", "relative_intensity": null, "raman_active": true, "kinetic_energy": "Si 62%, N 38%"}, {"frequency_cm-1": 439, "symmetry": "A1 (∥ c)", "relative_intensity": 7, "raman_active": true, "kinetic_energy": "Li 64%, N 34%"}, {"frequency_cm-1": 446, "symmetry": "A1 (∥ c)", "relative_intensity": 13, "raman_active": true, "kinetic_energy": "N 52%, Li 28%, Si 19%"}, {"frequency_cm-1": 448, "symmetry": "A2", "relative_intensity": null, "raman_active": true, "kinetic_energy": "Si 60%, N 39%"}, {"frequency_cm-1": 458, "symmetry": "B2 (∥ b)", "relative_intensity": 14, "raman_active": true, "kinetic_energy": "N 73%, Si 26%"}, {"frequency_cm-1": 492, "symmetry": "B2 (∥ b)", "relative_intensity": 14, "raman_active": true, "kinetic_energy": "N 54%, Li 34%"}, {"frequency_cm-1": 554, "symmetry": "A1 (∥ c)", "relative_intensity": 9, "raman_active": true, "kinetic_energy": "Si 50%, N 49%"}, {"frequency_cm-1": 558, "symmetry": "B1 (∥ a)", "relative_intensity": 22, "raman_active": true, "kinetic_energy": "N 69%, Si 28%"}, {"frequency_cm-1": 603, "symmetry": "A2", "relative_intensity": null, "raman_active": true, "kinetic_energy": "Si 74%, N 26%"}, {"frequency_cm-1": 608, "symmetry": "B1 (∥ a)", "relative_intensity": 1, "raman_active": true, "kinetic_energy": "Si 90%"}, {"frequency_cm-1": 684, "symmetry": "B2 (∥ b)", "relative_intensity": 2, "raman_active": true, "kinetic_energy": "Si 88%"}, {"frequency_cm-1": 730, "symmetry": "B2 (∥ b)", "relative_intensity": 11, "raman_active": true, "kinetic_energy": "Si 54%, N 46%"}, {"frequency_cm-1": 772, "symmetry": "A1 (∥ c)", "relative_intensity": 1, "raman_active": true, "kinetic_energy": "Si 65%, N 35%", "motion": "stretches Si–N"}, {"frequency_cm-1": 813, "symmetry": "A1 (∥ c)", "relative_intensity": 100, "raman_active": true, "kinetic_energy": "N 69%, Si 31%", "motion": "stretches Si–N"}, {"frequency_cm-1": 836, "symmetry": "B1 (∥ a)", "relative_intensity": 39, "raman_active": true, "kinetic_energy": "N 81%, Si 19%", "motion": "stretches Si–N"}, {"frequency_cm-1": 845, "symmetry": "A2", "relative_intensity": null, "raman_active": true, "kinetic_energy": "N 87%", "motion": "stretches Si–N"}, {"frequency_cm-1": 850, "symmetry": "B2 (∥ b)", "relative_intensity": 99, "raman_active": true, "kinetic_energy": "N 74%, Si 26%", "motion": "stretches Si–N"}, {"frequency_cm-1": 872, "symmetry": "A1 (∥ c)", "relative_intensity": 14, "raman_active": true, "kinetic_energy": "N 84%, Si 16%", "motion": "stretches Si–N"}, {"frequency_cm-1": 911, "symmetry": "A2", "relative_intensity": null, "raman_active": true, "kinetic_energy": "N 86%", "motion": "stretches Si–N"}, {"frequency_cm-1": 915, "symmetry": "B2 (∥ b)", "relative_intensity": 0, "raman_active": true, "kinetic_energy": "N 89%", "motion": "stretches Si–N"}, {"frequency_cm-1": 920, "symmetry": "B1 (∥ a)", "relative_intensity": 25, "raman_active": true, "kinetic_energy": "N 88%", "motion": "stretches Si–N"}, {"frequency_cm-1": 1078, "symmetry": "B1 (∥ a)", "relative_intensity": 68, "raman_active": true, "kinetic_energy": "N 84%, Si 16%", "motion": "stretches Si–N"}, {"frequency_cm-1": 1079, "symmetry": "A2", "relative_intensity": null, "raman_active": true, "kinetic_energy": "N 83%, Si 16%", "motion": "stretches Si–N"}]}, "structure": {"cell": {"a": 9.206, "b": 5.286, "c": 4.778}, "sites": [["Li", "4a", 0, 0.159, 0], ["Si", "8b", 0.1658, 0.3366, 0.4875], ["N", "4a", 0, 0.2255, 0.5666], ["N", "8b", 0.1981, 0.3606, 0.126]], "relaxed_in": "r²SCAN", "starting_structure": "a calculated one from the Materials Project"}, "ground_state": {"method": "r²SCAN", "program": "dft", "energy_above_hull_meV_per_atom": 0, "magnetic_order": "none"}, "notes_on_the_results": {"notes": ["The second strongest line, at 850 cm⁻¹, is 99% as strong as the strongest, so a small error could make them change places.", "The Born charges, as means over directions and each element's atoms, are 1.03 for Li, 3.25 for Si and −2.51 for N. A line's dipole needn't follow from the mean Born charges, since their principal values run from −3.44 to −1.74 for N."]}, "run_times": {"this_property": ["r²SCAN DFPT Γ-point phonons, permittivity and Born charges with their ground state (12 atoms, 96 k-points, further k-points of its own for the field's response): 46 s on 4 vCPUs (Intel Xeon 6975P-C)."]}}